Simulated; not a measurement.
{"formula": "Cs5Ac2F12", "space_group": "C2/m", "property": "electric field gradients and quadrupole couplings", "method": {"name": "r²SCAN", "program": "dft", "known_error": "In our tests on 74 crystals, none a known magnet or with a U, 83 quadrupole couplings lay typically 10% from the measured ones, but small ones can be far off, and in four salts with nearly degenerate d orbitals Fe's Mössbauer splittings were mostly 1.6 to 3 times too large."}, "notes": ["The gradients are for atoms at rest. Vzz is the tensor's principal value of largest size. A coupling is the size of eQVzz/h, for the isotope's tabulated quadrupole moment Q (Stone, IAEA, INDC(NDS)-0833, 2021). A site's number counts its element's sites in the structure's order.", "We haven't compared a gradient at Ac with measurement, so the known error doesn't cover it.", "The gradients are those of the magnetic state, whose order, uneven filling of the orbitals or slight distortion can give a site a gradient or an asymmetry that the structure's symmetry forbids. Where it makes a site's atoms differ, the largest is given. An NQR line leaves out the hyperfine field of that order, which would split it.", "The values leave out spin–orbit coupling.", "The remaining notes are on the crystal's structure and ground state.", "r²SCAN can give a metal moments that are too large, or that the real one lacks, and can choose the wrong order."], "caution": "Some of these results are doubtful; see the notes after them.", "values": {"sites": {"Cs1": {"Vzz_1e21_V_per_m2": -16.7, "asymmetry": 0.0, "Vzz_axis": "at 34° to its shortest bond (to F)", "isotope": "133Cs", "quadrupole_coupling_size_MHz": 1.38, "highest_NQR_line_MHz": 0.296}, "Cs2": {"Vzz_1e21_V_per_m2": 11.0, "asymmetry": 0.71, "Vzz_axis": "at 85° to its shortest bond (to F)", "isotope": "133Cs", "quadrupole_coupling_size_MHz": 0.914, "highest_NQR_line_MHz": 0.185}, "Cs3": {"Vzz_1e21_V_per_m2": 13.0, "asymmetry": 0.79, "Vzz_axis": "at 85° to its shortest bond (to F)", "isotope": "133Cs", "quadrupole_coupling_size_MHz": 1.07, "highest_NQR_line_MHz": 0.215}, "Ac": {"Vzz_1e21_V_per_m2": 18.5, "asymmetry": 0.68}, "F1": {"Vzz_1e21_V_per_m2": 2.59, "asymmetry": 0.74}, "F2": {"Vzz_1e21_V_per_m2": -1.27, "asymmetry": 0.13}, "F3": {"Vzz_1e21_V_per_m2": 4.68, "asymmetry": 0.19}, "F4": {"Vzz_1e21_V_per_m2": 6.1, "asymmetry": 0.16}}}, "structure": {"cell": {"a": 15.102, "b": 8.68, "c": 7.209, "beta": 96.21}, "sites": [["Cs", "2a", 0, 0, 0], ["Cs", "4i", 0.2354, 0, 0.4885], ["Cs", "4i", 0.3645, 0, 0.9894], ["Ac", "4h", 0, 0.256, 0.5], ["F", "4i", 0.0615, 0, 0.6355], ["F", "4i", 0.4828, 0, 0.6872], ["F", "8j", 0.1042, 0.2101, 0.2674], ["F", "8j", 0.1425, 0.2947, 0.6896]], "relaxed_in": "r²SCAN", "starting_structure": "a calculated one from the Alexandria database"}, "ground_state": {"method": "r²SCAN", "program": "dft", "energy_above_hull_meV_per_atom": 76, "magnetic_order": "ferromagnetic", "kind_of_order_is_decided_in_this_method": false}, "notes_on_the_results": {"notes": ["At Ac, F1, F2, F3 and F4, a coarser mesh of k-points may change the gradient by up to a quarter, or by 0.04 × 10²¹ V/m² where it is small.", "The remaining notes are on the crystal's structure and ground state.", "The magnetic order is undecided, since a rougher run with opposed spins, which are slight within the atomic spheres, ended near or below parallel spins and wasn't followed up.", "The crystal's carriers and moments are those of holes in its anions' p bands. A functional without exact exchange spreads such holes too far, and so can a hybrid on the same symmetric structure. A real crystal would probably trap them, on single anions or in bonds between two, and not be a magnetic metal."]}, "run_times": {"this_property": ["r²SCAN single point with electric field gradients, 2 runs (19 atoms, spin-polarised): 2.1 min (192 k-points) and 3.5 min (420 k-points) on 16 vCPUs (Intel Xeon)."]}}